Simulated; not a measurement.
{"formula": "ZrGeSb", "space_group": "P4/nmm", "property": "surface energy and work function", "of": {"face": "(0 0 1)", "termination": "Sb, with Zr at 1.22 Å beneath it as cut"}, "method": {"name": "r²SCAN on a slab", "program": "dft", "known_error": "In our r²SCAN tests, work functions were 0.2 eV too low on average and up to 0.7 (37 faces of 16 crystals), and five elements' mean surface energies within 21% of measurement; compounds' are untested."}, "notes": ["The surface stress is rough: in our test on one face of a metal, it went from 0.8 to 1.9 N/m with the mesh and the thickness.", "The cut breaks 13.7 Zr–Sb (3.14 Å) bonds per nm², for the two new faces together.", "The slab is bare and stoichiometric. A learned potential (PET-OMat) chose its cut and starting positions, from which r²SCAN relaxed it. A reconstruction may have been missed, and no other thickness was tried.", "The values leave out spin–orbit coupling."], "values": {"surface_energy_J_per_m2": 0.85, "work_function_eV": 4.92, "tensile_surface_stress_averaged_over_directions_N_per_m": 0.3, "outer_atoms_move_out_from_slab_middle_A": {"Sb": -0.11}}, "structure": {"origin_choice": 2, "cell": {"a": 3.822, "c": 8.7}, "sites": [["Zr", "2c", 0.25, 0.25, 0.2494], ["Ge", "2a", 0.75, 0.25, 0], ["Sb", "2c", 0.25, 0.25, 0.6107]], "relaxed_in": "r²SCAN", "starting_structure": "a calculated one from the Materials Project", "slab": {"atoms": 12, "thickness_A": 17.4, "surface_cell": {"a": 3.82, "b": 3.82, "gamma": 90.0}}}, "ground_state": {"method": "r²SCAN", "program": "dft", "energy_above_hull_meV_per_atom": 2, "magnetic_order": "none"}, "run_times": {"this_property": ["The learned potential PET-OMat, first guess at the structure, which DFT may not use (6 atoms): 11 s on 4 vCPUs (AMD EPYC).", "The learned potential PET-OMat, screening and relaxations of candidate slabs, 3 runs (at most 112 atoms): from 27 s (1 face) to 2.3 min (12 faces) on 16 vCPUs, summing to 3.4 min.", "r²SCAN relaxation in a fixed cell, 4 runs (cell with vacuum): from 10 s (12 atoms, 100 k-points, 5 steps) to 2.7 min (48 atoms, 30 k-points, 6 steps) on 16 vCPUs (AMD EPYC), summing to 4.2 min.", "r²SCAN single point, 4 runs: from 18 s (6 atoms, 1,800 k-points) to 53 s (6 atoms, 1,710 k-points) on 4 vCPUs (AMD EPYC), summing to 2.2 min.", "r²SCAN single point, 4 runs: from 21 s (12 atoms, 1,020 k-points) to 2.0 min (48 atoms, 60 k-points, cell with vacuum) on 16 vCPUs (AMD EPYC), summing to 3.6 min.", "Together these used 3.1 vCPU-hours.", "These runs were for 4 cuts of its faces together."]}}